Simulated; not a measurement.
{"formula": "La3YO6", "space_group": "R-3", "property": "point defect", "of": {"defect": "La vacancy"}, "method": {"name": "HSE06 supercell at one k-point, with the atoms held where r²SCAN left them after a search in PBEsol, and corrected for its size", "program": "VASP 6.6.1, with our DFT code for the band gap and the permittivities, and pydefect 0.10.1 for the correction", "known_error": "This sort of defect wasn't checked systematically, but donors' levels deeper than 0.1 eV were 0.3 eV from measured ones on average, and anion vacancies' 0.5 eV; it binds localised holes less deeply than our study in r²SCAN, by up to 2 eV in the widest gaps."}, "notes": ["Charges from +3 to −3 were calculated, in a supercell of 60 atoms whose images lie 10.1 Å apart. There, at one mean-value k-point, away from Γ, VASP relaxed 59 defect structures with PBEsol, and then, with r²SCAN, the best at each charge that the defect held. A relaxation stops, often at its first step in the second functional, once it is predicted to gain under 4 meV more in the first or 8 meV in the second, and that gain is counted. One that runs out of steps may have up to 50 meV left. The size correction (after Kumagai and Oba) uses a static permittivity of 14.9 to 16.6 by axis.", "VASP then ran HSE06 on six of the defect's structures and on the perfect cell, with the atoms held. Those are the states that were stable in r²SCAN or might become so, and the hybrid hasn't tested any other charge. The valence-band top is the perfect cell's highest level, moved by r²SCAN's step from its k-point to the true top, and the gap of 5.4 eV is HSE06's by our DFT code.", "Only the nearest neighbours are listed, so longer bonds may be left out.", "The remaining notes are on the crystal's structure and ground state.", "The gap in r²SCAN is typically 20 to 30% too narrow, by our tests."], "caution": "Some of these results are doubtful; see the notes after them.", "values": {"host_band_gap_eV": 5.38, "stable_charges": null, "transition_levels": [{"charges": "+1/-1", "above_valence_band_eV": null, "below_conduction_band_eV": null}, {"charges": "-1/-3", "above_valence_band_eV": null, "below_conduction_band_eV": null}]}, "structure": {"cell": {"a": 10.145, "c": 11.787}, "sites": [["La", "18f", 0.0384, 0.2661, 0.2089], ["Y", "3a", 0, 0, 0], ["Y", "3b", 0, 0, 0.5], ["O", "18f", 0.0274, 0.1845, 0.8776], ["O", "18f", 0.0303, 0.2121, 0.4056]], "relaxed_in": "r²SCAN", "starting_structure": "a calculated one from the Alexandria database"}, "ground_state": {"method": "r²SCAN", "program": "our DFT code", "energy_above_hull_meV_per_atom": 4, "magnetic_order": "none"}, "notes_on_the_results": {"notes": ["The study in r²SCAN has these doubts. A separate search, for the crystal's neutral vacancies, which our DFT code relaxed from a learned potential's guesses, found this defect lower, with a formation energy at the valence-band top of 5.18 eV at a charge of 0. So which charges are stable isn't settled, nor is any level or energy that this undercuts. With the Fermi level at the valence-band top, Y on La's site and a distant vacancy of Y together cost 1.4 eV less, so there this vacancy may turn into such a pair. By this method a hole also traps itself in the perfect crystal, by 0.47 eV, so no more than the rest of its depth binds it to the defect. The hybrid ran only on its structures, so a level beside a charge of +1, 0 and −2 isn't settled here either.", "As the Fermi level rises through the gap, the defect's charge seems to go from +1 to −1, then −3. (+1/−1) isn't settled, and came out 1.37 eV above the valence-band top and 4.01 eV below the conduction-band bottom. It takes more than one electron at once (negative U), and there the charge 0 lies 0.38 eV higher. (−1/−3) isn't settled, and came out 1.48 eV above the valence-band top and 3.90 eV below the conduction-band bottom. It takes more than one electron at once, but there the charge −2 lies 0.09 eV higher, so near that a negative U isn't shown.", "Counting from the valence-band top, the study from r²SCAN's energies, in the same gap, has (+1/−2) unsettled at 1.19 eV; (−2/−3) at 1.73 eV. That study's energy at a charge of −2 isn't plain r²SCAN's, whose self-interaction tends to spread a carrier. The trapped hole's energy is taken from its orbital, as calculated in the same structure without that carrier. Not all of that study's levels are settled.", "At a charge of −3, its 6 nearest O (at first 2.37 to 2.52 Å away) move by 0.2 to 0.5 Å outwards. At a charge of −1, one O atom nearby moves 3.0 Å, into the empty site, and then has 1 O at 1.53 Å. At a charge of +1, one O atom nearby moves 2.3 Å, into the empty site, and then has 2 O at 1.47 to 1.51 Å.", "At a charge of 0, HSE06 leaves a force of 2.0 eV/Å, net of any in the perfect cell, on an atom of a localised state that misses being stable by 0.38 eV, so that state might gain up to some tenths of an eV by relaxing. With self-interaction taken out, the study in r²SCAN traps a hole 1.73 eV from the valence-band top, at a charge of −2. Methods can differ by half an eV or more on such a carrier, even on one structure.", "At a charge of 0 at least one starting structure didn't settle, or rearranged the whole cell, and is left out. At a charge of −1 or above, the vacancy's holes can bond the anions around it in many ways. So further starting structures brought those anions together, or moved one towards the empty site. The most promising new structures, if any, were also relaxed in r²SCAN, and count where it finds them clearly lower. A still lower one isn't ruled out. Much of the conduction-band bottom lies on La, whose 4f levels r²SCAN misplaces, so the defect's levels are less sure than usual.", "HSE06 often makes so wide a gap too narrow, by a few tenths of an eV or, in the widest, by over 2 eV, so levels may lie further from one edge or both than is given, and one just inside the true gap may be missed.", "The remaining notes are on the crystal's structure and ground state.", "Learned potentials relaxed some other structures of this formula and put them higher, and DFT didn't calculate them, so one may still be lower."]}, "run_times": {"this_property": ["Our DFT code, r²SCAN single point (20 atoms, 32 k-points): 11 s on 4 vCPUs (Intel Xeon 6975P-C).", "Our DFT code, HSE06 single point with band energies (20 atoms, 3×3×3 k-mesh, bands at 1 k-point): 72 s on 16 vCPUs (AMD EPYC).", "Our DFT code, r²SCAN single point with band energies (20 atoms, 54 k-points, bands at 4 k-points): 6 s on 16 vCPUs (AMD EPYC).", "Our DFT code, r²SCAN DFPT Γ-point phonons, permittivity and Born charges with their ground state (20 atoms, 32 k-points, further k-points of its own for the field's response): 32 s on 16 vCPUs (AMD EPYC).", "pydefect, finite-size charge corrections, 77 runs: 1 to 5 s each on 4 vCPUs (AMD EPYC), summing to 2.7 min.", "Its runs, timed or not, include those on the perfect crystal, and the semilocal search for the defect's structures."]}}